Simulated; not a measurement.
{"formula": "AgZn3GaS5", "space_group": "P1", "property": "elastic stiffness", "method": {"name": "r²SCAN, from the stresses under strains of about 1% with the atoms relaxed, at 0 K", "program": "dft", "known_error": "In our tests of r²SCAN on semiconductors and insulators without moments, the bulk modulus was typically 6% from the measured one (167 crystals), and the shear modulus 4%, mostly too high (57)."}, "notes": ["The constants are the independent ones, in Voigt's notation, with x along a and y in the plane of a and b.", "The first three moduli are a polycrystal's, as Hill's means of Reuss's and Voigt's bounds, and they give the sound speeds and the Debye temperature. The hydrostatic bulk modulus is a single crystal's, in the limit of zero pressure. The minimum conductivity is Cahill's estimate of what vibrations alone would carry in the same solid fully disordered, at high temperature, and isn't the crystal's.", "An elastically stable crystal can still have unstable vibrations.", "The remaining notes are on the crystal's structure and ground state.", "r²SCAN puts Cu's and Ag's filled d levels too high, so such a compound's gap is typically 0.6 to 1.1 eV too narrow, and can close."], "structure": {"cell": {"a": 6.339, "b": 6.667, "c": 10.193, "alpha": 70.97, "beta": 90, "gamma": 89.96}, "sites": [["Ag", "1a", 0, 0, 0], ["Ag", "1a", 0.4981, 0.1329, 0.4015], ["Zn", "1a", 0.0056, 0.7866, 0.407], ["Zn", "1a", 0.0064, 0.4077, 0.1982], ["Zn", "1a", 0.497, 0.3434, 0.9973], ["Zn", "1a", 0.5087, 0.9243, 0.8072], ["Zn", "1a", 0.512, 0.5241, 0.6027], ["Zn", "1a", 1.0029, 0.596, 0.8029], ["Ga", "1a", 0.0052, 0.1915, 0.6002], ["Ga", "1a", 0.5057, 0.7268, 0.2027], ["S", "1a", 0.1007, 0.1283, 0.4016], ["S", "1a", 0.1356, 0.5154, 0.6051], ["S", "1a", 0.1349, 0.3567, 1.0011], ["S", "1a", 0.1393, 0.9303, 0.784], ["S", "1a", 0.1457, 0.7206, 0.2161], ["S", "1a", 0.6025, 0.9985, 0.0085], ["S", "1a", 0.6338, 0.6, 0.7976], ["S", "1a", 0.6369, 0.7737, 0.4], ["S", "1a", 0.6377, 0.4181, 0.1877], ["S", "1a", 0.6456, 0.1926, 0.6179]], "relaxed_in": "r²SCAN", "starting_structure": "a calculated one from the Materials Project"}, "values": {"bulk_modulus_GPa": 73.8, "shear_modulus_GPa": 29.4, "young_modulus_GPa": 77.8, "poisson_ratio": 0.32, "elastically_stable": true, "elastic_constants_GPa": {"C11": 138, "C12": 45.8, "C13": 46.9, "C22": 113, "C23": 56.7, "C33": 115, "C44": 27.7, "C55": 25.5, "C66": 24.6, "C14": -0.1, "C15": 0.0, "C16": 0.1, "C24": 0.2, "C25": 0.0, "C26": -0.5, "C34": 0.0, "C35": -0.1, "C36": 0.0, "C45": -0.1, "C46": 0.2, "C56": -0.1}, "density_g_per_cm3": 4.36, "hydrostatic_bulk_modulus_GPa": 73.8, "bulk_modulus_bounds_GPa": [73.8, 73.9], "shear_modulus_bounds_GPa": [28.7, 30.0], "universal_anisotropy_index": 0.23, "bulk_over_shear_modulus": 2.51, "young_moduli_along_x_y_z_GPa": [113, 80.9, 82.3], "linear_compressibilities_along_x_y_z_per_TPa": [4.06, 4.89, 4.61], "longitudinal_sound_speed_km_per_s": 5.09, "transverse_sound_speed_km_per_s": 2.6, "mean_sound_speed_km_per_s": 2.91, "debye_temperature_K": 317, "minimum_lattice_thermal_conductivity_W_per_m_K": 0.77}, "ground_state": {"method": "r²SCAN", "program": "dft", "energy_above_hull_meV_per_atom": 13, "magnetic_order": "none"}, "run_times": {"this_property": ["r²SCAN relaxation in a fixed cell for the elastic constants, 11 runs (20 atoms, 60 k-points): from 58 s (2 steps) to 6.1 min (5 steps) on 4 vCPUs, summing to 35 min.", "r²SCAN relaxation in a fixed cell for the elastic constants, 2 runs (20 atoms, 60 k-points): 4 s (4 steps) and 5 s (5 steps) on one H100 GPU.", "Together these used 2.4 vCPU-hours and 9 s of an H100."]}}